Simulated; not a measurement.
{"formula": "HfTiZn3", "space_group": "Cmcm", "property": "Bader charges", "method": {"name": "r²SCAN, with Bader's analysis of the density", "program": "our DFT code", "known_error": "In our tests on over 100 crystals, our DFT code's and VASP's mean charges of an element differed by 0.01 e in the median, and by about 0.3 e at most, in perchlorates, where our DFT code's match a calculation with all the electrons."}, "notes": ["Sites are numbered by element in the order of the structure's list, and are given only where an element's atoms differ by 0.05 e or more.", "A Bader charge is not an oxidation state: in a salt it's usually smaller, and in an alloy it also counts how the atoms share the space.", "Our own script averages the atoms' charges, and gives any maximum of the density on a bond between two like atoms of a non-metal or metalloid to those atoms.", "Electrons between the atoms, as in an electride, count as an atom's unless the density has a maximum there.", "The values leave out spin–orbit coupling.", "The remaining notes are on the crystal's structure and ground state.", "r²SCAN can give a metal moments that are too large, or that the real one lacks, and can choose the wrong order."], "caution": "The crystal's structure or ground state is in some doubt; see the notes after the results.", "structure": {"cell": {"a": 3.062, "b": 25.247, "c": 4.195}, "sites": [["Hf", "4c", 0, 0.0751, 0.25], ["Ti", "4c", 0, 0.7818, 0.25], ["Zn", "4c", 0, 0.3763, 0.25], ["Zn", "4c", 0, 0.4754, 0.25], ["Zn", "4c", 0, 0.6766, 0.25]], "relaxed_in": "r²SCAN", "starting_structure": "a calculated one from the Alexandria database"}, "values": {"mean_charges_e": {"Hf": 1.32, "Ti": 1.02, "Zn": -0.78}, "charges_of_unlike_sites_e": {"Zn1": -0.71, "Zn2": -0.66, "Zn3": -0.97}, "mean_basin_volumes_Å3": {"Hf": 15.4, "Ti": 13.3, "Zn": 17.5}}, "ground_state": {"method": "r²SCAN", "program": "our DFT code", "energy_above_hull_meV_per_atom": 52, "magnetic_order": "ferromagnetic", "kind_of_order_is_decided_in_this_method": false}, "notes_on_the_results": {"notes": ["The remaining notes are on the crystal's structure and ground state.", "The magnetic order is undecided, since the lowest states are too close to rank with confidence."]}, "run_times": {"this_property": ["Our DFT code, r²SCAN single point with Bader charges (10 atoms, 800 k-points, spin-polarised): 60 s on 16 vCPUs (AMD EPYC)."]}}